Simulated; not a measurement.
{"formula": "Cs3ScO3", "space_group": "P2_1/c", "property": "Bader charges", "method": {"name": "r²SCAN+rVV10, with Bader's analysis of the density", "program": "our DFT code", "known_error": "In our tests on over 100 crystals, our DFT code's and VASP's mean charges of an element differed by 0.01 e in the median, and by about 0.3 e at most, in perchlorates, where our DFT code's match a calculation with all the electrons."}, "notes": ["A Bader charge is not an oxidation state: in a salt it's usually smaller, and in an alloy it also counts how the atoms share the space.", "Our own script averages the atoms' charges, and gives any maximum of the density on a bond between two like atoms of a non-metal or metalloid to those atoms.", "The remaining notes are on the crystal's structure and ground state.", "The gap in r²SCAN+rVV10 is typically 20 to 30% too narrow, by our tests."], "caution": "The crystal's structure or ground state is in some doubt; see the notes after the results.", "values": {"mean_charges_e": {"Cs": 0.79, "Sc": 1.93, "O": -1.43}, "mean_basin_volumes_Å3": {"Cs": 33.9, "Sc": 10.2, "O": 19.2}}, "structure": {"cell": {"a": 8.056, "b": 7.248, "c": 11.672, "beta": 95.73}, "sites": [["Cs", "4e", 0.0482, 0.1178, 0.1553], ["Cs", "4e", 0.3512, 0.1658, 0.9265], ["Cs", "4e", 0.377, 0.6778, 0.8074], ["Sc", "4e", 0.1514, 0.5811, 0.0661], ["O", "4e", 0.0983, 0.0572, 0.4148], ["O", "4e", 0.2431, 0.6723, 0.5439], ["O", "4e", 0.2851, 0.0546, 0.6863]], "relaxed_in": "r²SCAN+rVV10", "starting_structure": "a calculated one from the Alexandria database"}, "ground_state": {"method": "r²SCAN+rVV10", "program": "our DFT code", "energy_above_hull_meV_per_atom": 2, "magnetic_order": "none"}, "notes_on_the_results": {"notes": ["The remaining notes are on the crystal's structure and ground state.", "Only estimates put some other structures of this formula higher, so one may still be lower. They rest partly on a stored DFT result in our DFT code's r²SCAN, shifted by a fit to the scale of our DFT code's r²SCAN+rVV10, and partly on a structure that a learned potential relaxed, and DFT didn't."]}, "run_times": {"this_property": ["Our DFT code, r²SCAN+rVV10 single point with Bader charges (28 atoms, 60 k-points): 34 s on 16 vCPUs (Intel Xeon)."]}}